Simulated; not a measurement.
{"property": "adsorption energy", "adsorbate": "VCp2", "adsorbate_name": "bis(cyclopentadienyl)vanadium", "adsorbate_formula": "C10H10V", "surface": "α-cristobalite SiO₂(101) with 4.9 single silanols per nm²", "series": ["Adsorption of compounds of V on α-cristobalite SiO₂(101) with 4.9 single silanols per nm², changing the ligands", "Adsorption of the compounds MCp2 on α-cristobalite SiO₂(101) with 4.9 single silanols per nm², changing the central atom M", "Adsorption of VCp2 on the metals, nitrides and oxides that meet in selective deposition, changing the surface"], "definition": "The energy of the slab with one adsorbate, less those of the relaxed clean slab and the free adsorbate, so that a negative one means binding. It has no zero-point, thermal or spin–orbit term.", "method": "Plane-wave PAW DFT, with a dipole correction and Gaussian smearing of 0.01 eV, extrapolated to none. r²SCAN+rVV10 relaxed the slabs at a cutoff of 570 eV with the Γ point. rev-vdW-DF2, RPBE-D3, HSE06-D3 and ωB97M-V are self-consistent single points on those structures, at 510 eV (570 for ωB97M-V). D3 is the dftd3 library's, with zero damping for RPBE and Becke–Johnson damping for HSE06. The free adsorbate is in a box, at Γ, relaxed from a conformer that the learned potential OrbMol chose. The DFT code's cutoffs are the middle of a smooth edge, and its single points have its search for lower electronic states. Its runs with the adsorbate are spin-polarised, with the total moment held.", "slab": "The slab was cut from the bulk crystal, with two sheets of tetrahedra. Its lowest layers are held at the bulk's places, and their cut bonds are capped with H. Its top was annealed with the learned potential PET-MAD-S 1.6, and r²SCAN+rVV10 then chose among several forms. Its cell has 64 O, 32 Si and 16 H, and one adsorbate on one side, which is 0.61 per nm².", "search": "The learned potential PET-MAD with D3 and another learned potential proposed poses from 240 starts and 48 further moves. DFT took a few steps in 14 trials, and went on to relax 4. The search was for the whole molecule, and didn't look for its reactions, whose products may lie much lower. A further search with PET-MAD, from 80 more starts, let the molecule's ligands slip on its metal, and DFT's trials include its best whole poses. Starts were put in contact, so a barrier may lie between the gas and a structure here.", "known_errors": "Against 14 measured energies of small molecules on hydroxylated silica, r²SCAN+rVV10 failed our check. It missed them by 0.51 eV on average (95% of their mean), mostly binding too strongly, and changes between like cases by 0.30 eV (326%). The other methods' errors in the energies were 83% in rev-vdW-DF2, 78% in RPBE-D3, 101% in HSE06-D3 and 93% in ωB97M-V. All but one of those cases set a powder against the best site of a small patch of glass, which has deep hollows and strained Si. They leave out additions across a Si–O bond, by a rule made after the first results. On quartz, the one crystal, r²SCAN+rVV10's error was 5%. None of those adsorbates had V. In 76 adsorptions of molecules on silicon and, less often, its oxide and nitride, mostly weak ones, the mean differences from our values corrected to CCSD(T) were 8% (0.05 eV) for r²SCAN+rVV10, 10% for rev-vdW-DF2, 12% for ωB97M-V, 15% for RPBE-D3 and 17% for HSE06-D3. In 70 random cases, two searches that were at least as thorough as this one differed by over 0.05 eV in five (by up to 1.2 eV, or about 50%), and in a sixth only one of them found a minimum with the molecule whole. So a lower structure is missed in a few per cent or more. In 25 cases, 1.3 to 2 times the area moved the energy by 0.02 eV on average (1%), and 0.19 at most. In 27 cases on nine crystalline faces, a slab half as thick again moved it by 0.01 eV on average (1%) and 0.08 at most, but on rutile TiO₂(110) the thickness moved it by up to 0.3 eV (12%).", "adsorption_energy_eV": {"r²SCAN+rVV10": -0.71, "rev-vdW-DF2": -0.59, "RPBE-D3": -0.63, "HSE06-D3": -0.76, "ωB97M-V": -0.74}, "agreement": "The 5 functionals agree on the sign. They span 0.17 eV, or 24% of r²SCAN+rVV10's value.", "log10_of_the_desorption_rate_per_s": {"about": "Only an estimate, which takes the binding energy for the barrier. Its prefactor of 1e16 per second is assumed, and could be off by two or three powers of ten. Each 0.1 eV of error in the energy is about another, and r²SCAN+rVV10 mostly binds too strongly, so the true rate is probably higher, and may lie outside the range. A reaction may come first.", "150 °C": {"r²SCAN+rVV10": 8, "range_over_the_functionals": [7, 9]}, "300 °C": {"r²SCAN+rVV10": 10, "range_over_the_functionals": [9, 11]}}, "in_r²SCAN+rVV10": {"geometry": {"about": "A bond here is a distance within 0.4 Å of the sum of two covalent radii, or 0.3 Å with H.", "binding": "No atom of it is within bonding distance of the surface, and it has no ordinary hydrogen bond.", "pair_that_comes_nearest_to_a_bond_ang": {"adsorbate V to surface H": 2.99}, "height_of_its_lowest_C_over_the_outermost_O_ang": 0.71, "its_most_changed_bonds_free_and_adsorbed_ang": {"V–C": [[2.266, 2.254], [2.266, 2.256], [2.266, 2.275], [2.266, 2.273]]}, "largest_move_in_the_slab_but_for_H_ang": {"O": 0.38}, "shortest_distance_to_its_periodic_images_ang": 7.14}, "parts_of_the_energy_eV": {"straining_the_slab": 0.14, "straining_the_adsorbate": 0.01, "joining_the_two_in_those_shapes": -0.86}, "rVV10's_term_within_the_whole_eV": -0.37, "bader_charges_e": {"net_on_the_adsorbate's_atoms": 0.05}, "dipole_of_the_free_adsorbate_debye": 0.0, "shift_of_the_vacuum_level_on_adsorption_eV": -0.42, "moments_muB": {"free_adsorbate": 3.0, "clean_slab": 0.0, "slab_with_the_adsorbate": 3.0, "of_which_on_the_adsorbate_by_hirshfeld": 3.0}, "structure": {"about": "In Å, from the slab's nearest atom, with z along the outward normal.", "cell_ang": [[12.857, 0.0, 0.0], [-2.052, 12.692, 0.0], [0.0, 0.0, 29.0]], "adsorbate": ["V 2.12 0.12 2.11", "C 2.51 1.92 0.80", "C 3.02 0.76 0.14", "C 4.07 0.23 0.94", "C 4.20 1.04 2.09", "C 3.24 2.09 2.00", "H 1.71 2.55 0.44", "H 2.68 0.37 -0.81", "H 4.65 -0.65 0.70", "H 4.91 0.89 2.89", "H 3.09 2.87 2.73", "C 1.51 -1.95 2.78", "C 0.43 -1.39 2.04", "C -0.03 -0.24 2.74", "C 0.77 -0.09 3.90", "C 1.71 -1.14 3.93", "H 2.07 -2.83 2.51", "H -0.01 -1.81 1.15", "H -0.84 0.41 2.43", "H 0.67 0.70 4.63", "H 2.47 -1.30 4.69"], "nearest_atoms_of_the_slab": ["H 0.00 0.00 0.00", "H 4.48 2.72 -0.24", "H 0.64 -3.27 -0.64", "O 1.96 -1.45 -2.40", "O -0.29 -3.32 -0.92", "O 0.84 1.92 -1.96", "O 3.33 2.00 -2.83", "O 4.55 -1.36 -1.96", "O -0.73 0.33 -0.53", "Si 3.27 -2.34 -2.05", "O 4.94 3.15 -0.97", "O 2.93 -3.06 -0.63", "Si 1.88 2.67 -2.96", "Si 4.84 2.41 -2.42", "Si -0.44 0.93 -2.01", "H 3.24 -3.97 -0.52", "O 2.04 4.22 -2.55", "O 5.67 1.02 -2.44", "Si 5.58 -0.53 -2.90", "O -0.21 -0.22 -3.13", "Si 0.78 -1.43 -3.51", "H -3.27 -0.01 -0.55"]}}, "orbital_levels_from_the_vacuum_eV": {"about": "A thin slab's edges differ from a thick crystal's, and may be those of either face. An empty level within 1.2 eV of the vacuum is left out.", "r²SCAN+rVV10": {"clean_slab_over_the_whole_zone": {"highest_filled": -8.31, "lowest_empty": -1.59}, "free_adsorbate": {"highest_filled": -4.08, "lowest_empty": -1.55}, "with_the_adsorbate_on_the_mesh": {"highest_filled": -4.37, "lowest_empty": -1.9, "shares_of_those_on_the_adsorbate": [0.99, 0.95]}}, "HSE06": {"clean_slab_over_the_whole_zone": {"highest_filled": -9.17, "lowest_empty": -1.4}, "free_adsorbate": {"highest_filled": -5.02}, "with_the_adsorbate_on_the_mesh": {"highest_filled": -5.29, "lowest_empty": -1.31, "shares_of_those_on_the_adsorbate": [0.99, 0.91]}}}, "runs_below": "They are those on the slab with its adsorbate, and any that ran out of memory. The references' had like inputs, and are left out with their warnings. The first steps were stopped after six on purpose, which the DFT code can call a failure.", "run_times": ["relaxations with a learned potential, and not DFT (133 atoms): 45 s on one shared H100.", "search for poses with the learned potential PET-MAD-S 1.6.0 and D3, 2 runs (133 atoms): 2,023 to 2,070 s each on 16 vCPUs (AMD EPYC).", "r²SCAN+rVV10 first steps from several poses in the DFT code, 4 runs (133 atoms): 489 to 1,034 s each on 8 vCPUs (AMD EPYC).", "r²SCAN+rVV10 relaxation, 4 runs (133 atoms): 61 to 708 s each on 8 vCPUs (AMD EPYC).", "r²SCAN+rVV10 single point, 2 runs (133 atoms): 184 to 600 s each on 8 vCPUs (AMD EPYC).", "rev-vdW-DF2 and RPBE single points (133 atoms): 183 s on 8 vCPUs (AMD EPYC).", "HSE06 single point (133 atoms): 21 s on one H200.", "ωB97M-V single point (133 atoms): 61 s on one H200."]}